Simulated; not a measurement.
{"formula": "Li2HgZnCl6", "space_group": "R3", "property": "refractive index and optical absorption", "method": {"name": "r²SCAN by independent particles, moved to HSE06's gap, without excitons, local fields, phonons or spin–orbit coupling", "program": "dft", "known_error": "In our tests on 54 crystals with direct gaps over 1.2 eV, it missed the refractive index measured below the gap by 3% on average, while Abbe numbers were about a quarter too high, and absorption near the edge was often only half the measured."}, "notes": ["If p, d or f levels of Hg form a band edge, spin–orbit coupling mixes them, which can brighten a weak or forbidden transition, though not one that parity forbids, and can shrink the spread between polarisations.", "The onsets share the error of HSE06's gap. In our tests on 31 oxides and halides of Zn, Cd, Ga, In, Ge, Sn or Sb, HSE06's gap was nearly always narrower than the measured one, by 0.55 eV on average.", "The remaining notes are on the crystal's structure and ground state.", "The gap of a halide in r²SCAN is typically 25 to 35% too narrow, by our tests."], "caution": "The crystal's structure or ground state is in some doubt; see the notes after the results.", "structure": {"cell": {"a": 6.417, "c": 17.436}, "sites": [["Li", "3a", 0, 0, 0], ["Li", "3a", 0, 0, 0.4891], ["Hg", "3a", 0, 0, 0.2018], ["Zn", "3a", 0, 0, 0.6924], ["Cl", "9b", 0.0146, 0.3381, 0.7541], ["Cl", "9b", 0.0223, 0.7113, 0.5923]], "relaxed_in": "r²SCAN", "starting_structure": "a calculated one from the Alexandria database"}, "values": {"refractive_index_at_long_wavelengths": 1.91, "electronic_permittivity": 3.65, "refractive_index_at_589_nm": 1.97, "refractive_index_at_589_nm_by_polarisation": {"across c": 1.97, "along c": 1.95}, "birefringence_at_long_wavelengths": 0.026, "birefringence_at_589_nm": 0.026, "abbe_number": 22, "onset_of_direct_absorption_at_1_per_μm_eV": 3.75, "onset_above_band_gap_eV": 0.18, "onset_of_direct_absorption_at_10_per_μm_eV": 4.28, "direct_absorption_at_589_nm_per_μm": 0, "efficiency_of_an_ideal_solar_cell_0.5_μm_thick_by_direct_absorption_percent": 0.6}, "ground_state": {"method": "r²SCAN", "program": "dft", "energy_above_hull_meV_per_atom": 51, "magnetic_order": "none"}, "notes_on_the_results": {"notes": ["Every transition is moved up by 0.81 eV, which makes the least direct gap 3.59 eV, as in HSE06. The band gap in HSE06 is 3.57 eV, and without phonons nothing is absorbed between the two.", "The transition across r²SCAN's least direct gap, at Γ, is weak: its Kane energy 2|p|²/m is 0.51 eV, as a mean over polarisations (0.76 across c and 0.00 along c). That is summed over the 2 transitions within about 0.03 eV of the lowest. The first transition at that point whose mean Kane energy is 1 eV or more lies 0.19 eV higher.", "Some polarisation reaches 1 per μm at 3.68 eV, and at 3.78 eV all of them do, a spread of 0.10 eV. By axis, it is first reached at 3.68 eV across c and 3.78 eV along c.", "Up to 11 eV, the mean ε₂, smoothed by 0.1 eV, has peaks of 2.8 at 5.2 eV, 2.1 at 6.9 eV and 4.9 at 9.0 eV.", "The remaining notes are on the crystal's structure and ground state.", "Started from a learned potential's guess instead, DFT relaxes the crystal into another form, with space group R3 and 21.46 Å³ per atom, which is 7 meV per atom lower, and which the energy above the hull doesn't count."]}, "run_times": {"this_property": ["HSE06 single point with band energies (10 atoms, 4×4×4 k-mesh, bands at 1 k-point): 14 s on 16 vCPUs (Intel Xeon).", "r²SCAN single point with independent-particle optics (10 atoms, 98 k-points, 80 bands, k·p interpolation between the k-points): 28 s on 4 vCPUs (Intel Xeon).", "r²SCAN single point with independent-particle optics (10 atoms, 98 k-points, 1 k-point for the optics, 19 empty bands): 27 s on 4 vCPUs (Intel Xeon).", "Together these used 7.4 vCPU-minutes."]}}